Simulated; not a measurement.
{"formula": "VF3", "space_group": "C2/c", "property": "magnetic ordering temperature, exchange couplings and magnons", "method": {"name": "r²SCAN+U (U = 1 eV on V) fit to collinear orders' energies, with a classical Monte Carlo", "program": "The DFT code and UppASD 6.0.2", "known_error": "On oxides and fluorides with a U it was mostly too low, and came within a quarter of the measured ordering temperature for 7 of 9 in our first test but only 1 of 11 in a second, where it gave 0.1 to 2 times the measured one, and it was far too high for a ferromagnetic iodide."}, "notes": ["The couplings are from the energies of collinear orders, with the relaxed crystal held. 28 runs were made, in cells of up to 32 atoms. The k-meshes have 24 to 96 points.", "The Curie–Weiss temperature is much rougher than an ordering temperature, and can have the wrong sign where couplings compete.", "A coupling's neighbours are the number of such pairs that an atom of its first site has, on average.", "With the same couplings, quantum spins S would have mean-field and Curie–Weiss temperatures (S + 1)/S times as large as these classical ones.", "With a U the couplings and magnons may still be too strong. Classical spins order too low, which can hide that in the temperature.", "The remaining notes are on the crystal's structure and ground state.", "The crystal's structure is within 0.1 Å of space group R-3c.", "In our tests on five chlorides and bromides, the gap in r²SCAN with a U was up to 1.5 eV too narrow. We have tested no fluoride, whose gap may be several eV too narrow.", "r²SCAN+U can choose the wrong magnetic order, or give one to a crystal that really has none."], "structure": {"cell": {"a": 8.758, "b": 5.115, "c": 5.327, "beta": 122.7}, "sites": [["V", "4c", 0.25, 0.25, 0], ["F", "4e", 0, 0.636, 0.25], ["F", "8f", 0.1936, 0.0658, 0.2527]], "relaxed_in": "r²SCAN+U (U = 1 eV on V)", "starting_structure": "a calculated one from the Materials Project"}, "values": {"curie_temperature_K": 41, "mean_field_temperature_K": 59, "curie_weiss_temperature_K": 59, "model_keeps_the_order": true, "magnon_bandwidth_meV": 29, "spin_wave_stiffness_meV_Å2": 35, "exchange_stiffness_pJ_per_m": 0.55, "mean_spins_with_what_they_induce_μB": {"V": 2.0}, "chief_couplings": [{"pair": "V–V", "distance_Å": 3.69, "neighbours": 4, "J_meV": 3.09}, {"pair": "V–V", "distance_Å": 3.69, "neighbours": 2, "J_meV": 1.14}, {"pair": "V–V", "distance_Å": 5.07, "neighbours": 2, "J_meV": -0.05}, {"pair": "V–V", "distance_Å": 5.07, "neighbours": 2, "J_meV": -0.04}, {"pair": "V–V", "distance_Å": 5.11, "neighbours": 2, "J_meV": 0.17}, {"pair": "V–V", "distance_Å": 5.33, "neighbours": 2, "J_meV": 0.17}, {"pair": "V–V", "distance_Å": 5.38, "neighbours": 2, "J_meV": -0.13}, {"pair": "V–V", "distance_Å": 5.38, "neighbours": 2, "J_meV": -0.03}, {"pair": "V–V", "distance_Å": 6.23, "neighbours": 2, "J_meV": -0.05}, {"pair": "V–V", "distance_Å": 6.31, "neighbours": 4, "J_meV": -0.02}, {"pair": "V–V", "distance_Å": 6.72, "neighbours": 2, "J_meV": 0.02}, {"pair": "V–V", "distance_Å": 7.39, "neighbours": 2, "J_meV": 0.13}, {"pair": "V–V", "distance_Å": 7.39, "neighbours": 2, "J_meV": 0.11}, {"pair": "V–V", "distance_Å": 7.39, "neighbours": 2, "J_meV": 0.05}]}, "ground_state": {"method": "r²SCAN+U", "program": "dft", "energy_above_hull_meV_per_atom": 0, "magnetic_order": "ferromagnetic"}, "notes_on_the_results": {"notes": ["They are fitted to E = −Σ J e·e over pairs of unit vectors, so a positive J favours parallel spins. There are 14 couplings, out to 7.4 Å, which take in those of longer bonds. The fit misses the energies by 0.01 meV per spin, where those energies span 14 meV per spin.", "All of one atom's couplings add up to: V +15.2 meV.", "In the model this order is stable against every small turn, so no spiral, canting or other order lies lower.", "The magnons are from linear spin-wave theory without anisotropy. Their stiffness is the geometric mean of three principal values that run from 18 to 51 meV Å²."]}, "run_times": {"this_property": ["r²SCAN+U single point, 9 runs (spin-polarised): from 15 s to 73 s (both of those: 16 atoms, 48 k-points) on 4 vCPUs, summing to 6.8 min.", "r²SCAN+U single point, 19 runs (spin-polarised): from 9 s (16 atoms, 54 k-points) to 58 s (32 atoms, 3×3×3 k-mesh) on 16 vCPUs (AMD EPYC), summing to 5.6 min.", "UppASD, classical Heisenberg Monte Carlo temperature scan with the model's ground state and spin waves (2 spins and 32 couplings per cell, supercells of some thousands of spins): 26 s on 16 vCPUs (AMD EPYC).", "Together these used 2.1 vCPU-hours."]}}